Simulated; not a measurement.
{"formula": "Li6Mn5SbO12", "space_group": "C2", "property": "Mössbauer parameters", "of": {"nucleus": "121Sb"}, "method": {"name": "r²SCAN", "program": "dft", "known_error": "In our tests its isomer shifts missed 16 measured ones by 0.5 mm/s on average, and its quadrupole couplings missed 83 measured ones of various elements, three of them Sb's, by 10% in the median."}, "notes": ["The parameters are for atoms at rest. Velocities are for the γ ray of 37.13 keV. They are calculated without the U, on the structure and in the magnetic order that r²SCAN+U gave. The coupling is eQVzz, for the ground level's tabulated quadrupole moment Q of −543 mb (Stone, IAEA, INDC(NDS)-0833, 2021).", "The hyperfine field rests on the calculated magnetic order, leaves out its orbital and dipolar parts, and isn't given as a value. At Sb in Pd₂MnSb it was 15% too large (Phys. Rev. C 13, OSTI 7362589).", "The isomer shift is against InSb, from the density at the nucleus by a straight line that is fitted to the measured shifts of 16 sites. In our tests that line put InSb itself at +0.47 mm/s, and not at zero. How well it ranks similar crystals hasn't been tested.", "Spin–orbit coupling is left out, which can move the gradients at and beside Sb. In our tests it moved some heavy elements' by next to nothing, and Bi's in Bi₂Se₃ by over half.", "The gradients are those of the magnetic state, whose order, uneven filling of the orbitals or slight distortion can give a site a gradient or an asymmetry that the structure's symmetry forbids.", "The remaining notes are on the crystal's structure and ground state.", "In our tests on oxides, the gap in r²SCAN with a U missed measured ones by 0.5 eV on average, and was about as often too wide as too narrow.", "r²SCAN+U can choose the wrong magnetic order, or give one to a crystal that really has none."], "caution": "The crystal's structure or ground state is in some doubt; see the notes after the results.", "values": {"sites": {"Sb": {"isomer_shift_mm_per_s": 7.66, "quadrupole_coupling_mm_per_s": -4.19, "Vzz_1e21_V_per_m2": 9.55, "asymmetry": 0.17, "Vzz_axis": "at 84° to its shortest bond (to O)", "contact_hyperfine_field_T": null}}}, "structure": {"cell": {"a": 5.479, "b": 8.926, "c": 10.383, "beta": 99.26}, "sites": [["Li", "4c", 0.2401, 0, 0.7839], ["Li", "4c", 0.2539, 0.1648, 0.212], ["Li", "4c", 0.2448, 0.3265, 0.7844], ["Mn", "2a", 0, 0.3304, 0], ["Mn", "2a", 0, 0.6646, 0], ["Mn", "2a", 0, 0.9966, 0], ["Mn", "2b", 0, 0.1603, 0.5], ["Mn", "2b", 0, 0.8276, 0.5], ["Sb", "2b", 0, 0.4964, 0.5], ["O", "4c", 0.0914, 0.497, 0.8918], ["O", "4c", 0.0975, 0.8174, 0.8831], ["O", "4c", 0.0997, 0.1774, 0.8846], ["O", "4c", 0.1688, 0.3253, 0.6011], ["O", "4c", 0.1867, 0.647, 0.6103], ["O", "4c", 0.2107, 0.006, 0.6]], "relaxed_in": "r²SCAN+U (U = 1.7 eV on Mn)", "starting_structure": "a calculated one from the Materials Project"}, "ground_state": {"method": "r²SCAN+U", "program": "dft", "energy_above_hull_meV_per_atom": 57, "magnetic_order": "antiferromagnetic"}, "notes_on_the_results": {"notes": ["At Sb the calculation gives a contact hyperfine field of size 16.9 T.", "By Löwdin's projections, Sb's valence shell holds 1.00 s and 1.83 p electrons, of which the p orbital along the axis of Vzz holds 0.61 electrons, and the two across it 0.61 each on average. These counts move charge from anions to cations, so they compare only between sites with like neighbours, and to about 0.03 electron. In our tests an imbalance of under 0.2 electron followed the gradient poorly. In a few test crystals an s electron was worth about −19 mm/s of shift, and a p electron +1.", "The remaining notes are on the crystal's structure and ground state.", "The electrons with a U may settle in several states, and this is the lowest that a search found in this cell."]}, "run_times": {"this_property": ["r²SCAN single point, 3 runs (48 atoms, spin-polarised): from 4.2 min (24 k-points) to 13 min (84 k-points) on 16 vCPUs (Intel Xeon), summing to 26 min.", "r²SCAN single point with electric field gradients (48 atoms, 84 k-points, spin-polarised): 7.2 min on 16 vCPUs (Intel Xeon).", "Together these used 9.0 vCPU-hours."]}}